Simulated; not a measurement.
{"material": "amorphous Si₀.₈Zn₀.₂O₁.₈ on 4H-SiC", "family": "amorphous insulators on GaN and silicon carbide", "design": {"channel": "4H-SiC", "host": "Si", "guest": "Zn", "share": 0.2, "nitrogen": 0}, "what": "one periodic stack of amorphous Si₀.₈Zn₀.₂O₁.₈ and 4H-SiC(0001), with two interfaces", "formula": "Zn8C120H24O84Si152", "method": "Quenched from the melt with the learned potential PET-MAD, and partly relaxed in r²SCAN with the channel's inner planes held. The barriers use this stack's line-up, HSE06 edges for the channel, and dielectric-dependent PBE0 edges for the vibrating glass. The channel is two mirrored halves, whose backs are capped with hydrogen and face each other across a gap.", "check_against_measurements": {"summary": "Barriers for holes were compared with 18 photoemission values from three groups, mostly of simple oxides on GaN. A change of insulator within one group's values was 0.63 eV off, against 1.03 eV for predicting no change, but among the metal oxides alone it was hardly better than predicting no change. Barriers for electrons failed the same check (1.6 eV off, no better than no change), and oxynitrides, the interface's own dipole and the other properties are unchecked.", "properties": {"barrier for holes": {"bar": "missed, with an error in a change of 0.63 eV, where 0.5 was allowed and predicting no change gives 1.03", "least_change_taken_as_resolved": "0.65 eV"}}, "failed": {"barrier for electrons": "an error in a change of 1.63 eV, against a bar of 0.50 and 1.60 for predicting no change"}}, "known_limit": "Against 12 measured cases on GaN and SiC, ten of this method's conduction edges were within about 0.8 eV, as often high as low. MgO's was about 3 eV too low, and that of an oxide of Al and Ti 1.5 eV too high. So a change in the barrier for electrons between insulators was no better than predicting none.", "caveats": ["By our own rule, a cell is partly crystallised if its cations' strongest Bragg peak is over half a perfect crystal's. Glassy ones have 0.15 to 0.4 of it, and some lie between.", "The hybrid's gaps of these glasses can miss those of real films by about 2 eV either way. Silica's is 9.9 eV against a measured 8.9 (Afanas'ev and Stesmans, 2000), and MgO's barriers on GaN are 2.3 eV for holes and 0.1 for electrons, against a measured 1.2 and 2.8 (Supardan and colleagues, 2019)."], "against_photoemission": "This very pair wasn't compared. In the check's SiO₂ on 4H-SiC, the insulator's conduction edge over the channel's valence edge is 0.13 eV above one group's measured value, and the barrier for holes is 0.88 eV above one group's measured value. This design may miss by another amount.", "quench_ps": 14.1, "partly_crystallised": false, "strongest_bragg_peak_of_the_cations": 0.213, "barriers_ev": {"electrons": 1.875, "holes": 3.272}, "r2scan_gap_at_one_k_point_ev": 2.64, "largest_force_left_ev_angstrom": 0.122, "structure_from_learned_potential": {"lattice_angstrom": [[9.228, 5.328, 0.0], [-9.228, 5.328, 0.0], [0.0, 0.0, 47.093]], "sites_fractional": [["Si", 0.0004, 0.5058, 0.5828], ["Si", 0.1683, 0.8367, 0.5808], ["Si", 0.0027, 0.0047, 0.5806], ["Si", 0.168, 0.3436, 0.5812], ["Si", 0.3357, 0.6724, 0.5801], ["Si", 0.3303, 0.1649, 0.5821], ["Si", 0.4994, 0.505, 0.5828], ["Si", 0.6669, 0.8365, 0.5797], ["Si", 0.501, 0.0032, 0.5822], ["Si", 0.6701, 0.3341, 0.5845], ["Si", 0.8416, 0.6717, 0.5834], ["Si", 0.8333, 0.1705, 0.5811], ["C", 0.1673, 0.6687, 0.5685], ["C", 0.334, 0.0022, 0.5684], ["C", 0.1681, 0.1733, 0.5684], ["C", 0.3368, 0.5051, 0.5678], ["C", 0.5014, 0.8371, 0.5671], ["C", 0.5001, 0.3359, 0.5714], ["C", 0.6702, 0.6678, 0.57], ["C", 0.8347, 0.0026, 0.5684], ["C", 0.667, 0.1693, 0.5683], ["C", 0.834, 0.5029, 0.5693], ["C", 0.0017, 0.8372, 0.5679], ["C", 0.9995, 0.3388, 0.5687], ["Si", 0.1664, 0.6666, 0.5283], ["Si", 0.3335, 0.0003, 0.5284], ["Si", 0.1671, 0.1679, 0.5284], ["Si", 0.3342, 0.5006, 0.5281], ["Si", 0.5001, 0.8343, 0.5278], ["Si", 0.5001, 0.3339, 0.5295], ["Si", 0.6673, 0.666, 0.5288], ["Si", 0.8334, 0.0004, 0.5282], ["Si", 0.6667, 0.1674, 0.5287], ["Si", 0.8333, 0.5001, 0.5291], ["Si", 1.0, 0.8336, 0.5282], ["Si", 0.9995, 0.3347, 0.5285], ["C", 0.1667, 0.5, 0.5152], ["C", 0.3333, 0.8333, 0.5152], ["C", 0.1667, 1.0, 0.5152], ["C", 0.3333, 0.3333, 0.5152], ["C", 0.5, 0.6667, 0.5152], ["C", 0.5, 0.1667, 0.5152], ["C", 0.6667, 0.5, 0.5152], ["C", 0.8333, 0.8333, 0.5152], ["C", 0.6667, 1.0, 0.5152], ["C", 0.8333, 0.3333, 0.5152], ["C", 0.0, 0.6667, 0.5152], ["C", 0.0, 0.1667, 0.5152], ["Si", 0.1667, 0.5, 0.475], ["Si", 0.3333, 0.8333, 0.475], ["Si", 0.1667, 1.0, 0.475], ["Si", 0.3333, 0.3333, 0.475], ["Si", 0.5, 0.6667, 0.475], ["Si", 0.5, 0.1667, 0.475], ["Si", 0.6667, 0.5, 0.475], ["Si", 0.8333, 0.8333, 0.475], ["Si", 0.6667, 1.0, 0.475], ["Si", 0.8333, 0.3333, 0.475], ["Si", 0.0, 0.6667, 0.475], ["Si", 0.0, 0.1667, 0.475], ["C", 0.1667, 0.6667, 0.4616], ["C", 0.3333, 0.0, 0.4616], ["C", 0.1667, 0.1667, 0.4616], ["C", 0.3333, 0.5, 0.4616], ["C", 0.5, 0.8333, 0.4616], ["C", 0.5, 0.3333, 0.4616], ["C", 0.6667, 0.6667, 0.4616], ["C", 0.8333, 0.0, 0.4616], ["C", 0.6667, 0.1667, 0.4616], ["C", 0.8333, 0.5, 0.4616], ["C", 0.0, 0.8333, 0.4616], ["C", 0.0, 0.3333, 0.4616], ["Si", 0.1667, 0.6667, 0.4215], ["Si", 0.3333, 0.0, 0.4215], ["Si", 0.1667, 0.1667, 0.4215], ["Si", 0.3333, 0.5, 0.4215], ["Si", 0.5, 0.8333, 0.4215], ["Si", 0.5, 0.3333, 0.4215], ["Si", 0.6667, 0.6667, 0.4215], ["Si", 0.8333, 0.0, 0.4215], ["Si", 0.6667, 0.1667, 0.4215], ["Si", 0.8333, 0.5, 0.4215], ["Si", 0.0, 0.8333, 0.4215], ["Si", 0.0, 0.3333, 0.4215], ["C", 1.0, 0.5, 0.4083], ["C", 0.1667, 0.8333, 0.4083], ["C", 0.0, 0.0, 0.4083], ["C", 0.1667, 0.3333, 0.4083], ["C", 0.3333, 0.6667, 0.4083], ["C", 0.3333, 0.1667, 0.4083], ["C", 0.5, 0.5, 0.4083], ["C", 0.6667, 0.8333, 0.4083], ["C", 0.5, 1.0, 0.4083], ["C", 0.6667, 0.3333, 0.4083], ["C", 0.8333, 0.6667, 0.4083], ["C", 0.8333, 0.1667, 0.4083], ["Si", 1.0, 0.5, 0.3681], ["Si", 0.1667, 0.8333, 0.3681], ["Si", 0.0, 0.0, 0.3681], ["Si", 0.1667, 0.3333, 0.3681], ["Si", 0.3333, 0.6667, 0.3681], ["Si", 0.3333, 0.1667, 0.3681], ["Si", 0.5, 0.5, 0.3681], ["Si", 0.6667, 0.8333, 0.3681], ["Si", 0.5, 1.0, 0.3681], ["Si", 0.6667, 0.3333, 0.3681], ["Si", 0.8333, 0.6667, 0.3681], ["Si", 0.8333, 0.1667, 0.3681], ["C", 0.1667, 0.6667, 0.3547], ["C", 0.3333, 0.0, 0.3547], ["C", 0.1667, 0.1667, 0.3547], ["C", 0.3333, 0.5, 0.3547], ["C", 0.5, 0.8333, 0.3547], ["C", 0.5, 0.3333, 0.3547], ["C", 0.6667, 0.6667, 0.3547], ["C", 0.8333, 0.0, 0.3547], ["C", 0.6667, 0.1667, 0.3547], ["C", 0.8333, 0.5, 0.3547], ["C", 0.0, 0.8333, 0.3547], ["C", 0.0, 0.3333, 0.3547], ["H", 0.1667, 0.6667, 0.3319], ["H", 0.3333, 0.0, 0.3319], ["H", 0.1667, 0.1667, 0.3319], ["H", 0.3333, 0.5, 0.3319], ["H", 0.5, 0.8333, 0.3319], ["H", 0.5, 0.3333, 0.3319], ["H", 0.6667, 0.6667, 0.3319], ["H", 0.8333, 0.0, 0.3319], ["H", 0.6667, 0.1667, 0.3319], ["H", 0.8333, 0.5, 0.3319], ["H", 0.0, 0.8333, 0.3319], ["H", 0.0, 0.3333, 0.3319], ["Si", 0.0009, 0.5111, 0.9981], ["Si", 0.1723, 0.8354, 0.0008], ["Si", 0.003, 0.9983, 0.0008], ["Si", 0.1732, 0.3413, 0.9983], ["Si", 0.3376, 0.6729, 0.0006], ["Si", 0.3352, 0.1671, 0.9993], ["Si", 0.5037, 0.5017, 0.001], ["Si", 0.6682, 0.834, 0.9998], ["Si", 0.5022, 0.0003, 0.0009], ["Si", 0.6617, 0.3329, 0.0004], ["Si", 0.8251, 0.6611, 0.0018], ["Si", 0.8396, 0.1659, 0.9973], ["C", 0.1687, 0.668, 0.0137], ["C", 0.3357, 0.003, 0.014], ["C", 0.1689, 0.1706, 0.0123], ["C", 0.3369, 0.5046, 0.0126], ["C", 0.5029, 0.8357, 0.0144], ["C", 0.4973, 0.3327, 0.0143], ["C", 0.6653, 0.6683, 0.015], ["C", 0.8367, 0.0016, 0.0129], ["C", 0.6714, 0.1681, 0.0114], ["C", 0.832, 0.4977, 0.0138], ["C", 0.0, 0.8292, 0.0128], ["C", 0.0026, 0.3391, 0.0102], ["Si", 0.1668, 0.6666, 0.0536], ["Si", 0.3338, 0.0007, 0.0537], ["Si", 0.1674, 0.168, 0.053], ["Si", 0.3339, 0.5008, 0.0532], ["Si", 0.5004, 0.8335, 0.0538], ["Si", 0.4992, 0.333, 0.0538], ["Si", 0.6662, 0.667, 0.0541], ["Si", 0.8337, 0.0006, 0.0531], ["Si", 0.6681, 0.1669, 0.0528], ["Si", 0.8333, 0.4993, 0.0535], ["Si", 0.9999, 0.8324, 0.0534], ["Si", 0.0002, 0.3345, 0.0522], ["C", 0.1667, 0.5, 0.0667], ["C", 0.3333, 0.8333, 0.0667], ["C", 0.1667, 1.0, 0.0667], ["C", 0.3333, 0.3333, 0.0667], ["C", 0.5, 0.6667, 0.0667], ["C", 0.5, 0.1667, 0.0667], ["C", 0.6667, 0.5, 0.0667], ["C", 0.8333, 0.8333, 0.0667], ["C", 0.6667, 1.0, 0.0667], ["C", 0.8333, 0.3333, 0.0667], ["C", 0.0, 0.6667, 0.0667], ["C", 0.0, 0.1667, 0.0667], ["Si", 0.1667, 0.5, 0.1069], ["Si", 0.3333, 0.8333, 0.1069], ["Si", 0.1667, 1.0, 0.1069], ["Si", 0.3333, 0.3333, 0.1069], ["Si", 0.5, 0.6667, 0.1069], ["Si", 0.5, 0.1667, 0.1069], ["Si", 0.6667, 0.5, 0.1069], ["Si", 0.8333, 0.8333, 0.1069], ["Si", 0.6667, 1.0, 0.1069], ["Si", 0.8333, 0.3333, 0.1069], ["Si", 0.0, 0.6667, 0.1069], ["Si", 0.0, 0.1667, 0.1069], ["C", 0.1667, 0.6667, 0.1203], ["C", 0.3333, 0.0, 0.1203], ["C", 0.1667, 0.1667, 0.1203], ["C", 0.3333, 0.5, 0.1203], ["C", 0.5, 0.8333, 0.1203], ["C", 0.5, 0.3333, 0.1203], ["C", 0.6667, 0.6667, 0.1203], ["C", 0.8333, 0.0, 0.1203], ["C", 0.6667, 0.1667, 0.1203], ["C", 0.8333, 0.5, 0.1203], ["C", 0.0, 0.8333, 0.1203], ["C", 0.0, 0.3333, 0.1203], ["Si", 0.1667, 0.6667, 0.1604], ["Si", 0.3333, 0.0, 0.1604], ["Si", 0.1667, 0.1667, 0.1604], ["Si", 0.3333, 0.5, 0.1604], ["Si", 0.5, 0.8333, 0.1604], ["Si", 0.5, 0.3333, 0.1604], ["Si", 0.6667, 0.6667, 0.1604], ["Si", 0.8333, 0.0, 0.1604], ["Si", 0.6667, 0.1667, 0.1604], ["Si", 0.8333, 0.5, 0.1604], ["Si", 0.0, 0.8333, 0.1604], ["Si", 0.0, 0.3333, 0.1604], ["C", 1.0, 0.5, 0.1737], ["C", 0.1667, 0.8333, 0.1737], ["C", 0.0, 0.0, 0.1737], ["C", 0.1667, 0.3333, 0.1737], ["C", 0.3333, 0.6667, 0.1737], ["C", 0.3333, 0.1667, 0.1737], ["C", 0.5, 0.5, 0.1737], ["C", 0.6667, 0.8333, 0.1737], ["C", 0.5, 1.0, 0.1737], ["C", 0.6667, 0.3333, 0.1737], ["C", 0.8333, 0.6667, 0.1737], ["C", 0.8333, 0.1667, 0.1737], ["Si", 1.0, 0.5, 0.2139], ["Si", 0.1667, 0.8333, 0.2139], ["Si", 0.0, 0.0, 0.2139], ["Si", 0.1667, 0.3333, 0.2139], ["Si", 0.3333, 0.6667, 0.2139], ["Si", 0.3333, 0.1667, 0.2139], ["Si", 0.5, 0.5, 0.2139], ["Si", 0.6667, 0.8333, 0.2139], ["Si", 0.5, 1.0, 0.2139], ["Si", 0.6667, 0.3333, 0.2139], ["Si", 0.8333, 0.6667, 0.2139], ["Si", 0.8333, 0.1667, 0.2139], ["C", 0.1667, 0.6667, 0.2273], ["C", 0.3333, 0.0, 0.2273], ["C", 0.1667, 0.1667, 0.2273], ["C", 0.3333, 0.5, 0.2273], ["C", 0.5, 0.8333, 0.2273], ["C", 0.5, 0.3333, 0.2273], ["C", 0.6667, 0.6667, 0.2273], ["C", 0.8333, 0.0, 0.2273], ["C", 0.6667, 0.1667, 0.2273], ["C", 0.8333, 0.5, 0.2273], ["C", 0.0, 0.8333, 0.2273], ["C", 0.0, 0.3333, 0.2273], ["H", 0.1667, 0.6667, 0.25], ["H", 0.3333, 0.0, 0.25], ["H", 0.1667, 0.1667, 0.25], ["H", 0.3333, 0.5, 0.25], ["H", 0.5, 0.8333, 0.25], ["H", 0.5, 0.3333, 0.25], ["H", 0.6667, 0.6667, 0.25], ["H", 0.8333, 0.0, 0.25], ["H", 0.6667, 0.1667, 0.25], ["H", 0.8333, 0.5, 0.25], ["H", 0.0, 0.8333, 0.25], ["H", 0.0, 0.3333, 0.25], ["Si", 0.8952, 0.1314, 0.9303], ["Si", 0.1829, 0.5943, 0.8443], ["O", 0.2462, 0.3535, 0.7819], ["O", 0.729, 0.727, 0.6761], ["O", 0.5142, 0.5627, 0.8722], ["O", 0.055, 0.3554, 0.7183], ["O", 0.049, 0.6191, 0.8533], ["O", 0.517, 0.576, 0.779], ["O", 0.4865, 0.9833, 0.9663], ["O", 0.357, 0.0875, 0.856], ["Si", 0.4863, 0.1802, 0.8782], ["Si", 0.3428, 0.8429, 0.9522], ["O", 0.3125, 0.1748, 0.8074], ["O", 0.8457, 0.3758, 0.8771], ["O", 0.9994, 0.7968, 0.7577], ["O", 0.0114, 0.6181, 0.7199], ["O", 0.8002, 0.5956, 0.8759], ["O", 0.3438, 0.6968, 0.9654], ["O", 0.8115, 0.5297, 0.6695], ["Si", 0.9292, 0.5522, 0.8786], ["O", 0.2576, 0.8493, 0.7097], ["Si", 0.1793, 0.1936, 0.7954], ["O", 0.0199, 0.9921, 0.9669], ["O", 0.8774, 0.1689, 0.8572], ["O", 0.7747, 0.6271, 0.721], ["O", 0.3021, 0.8062, 0.7658], ["Si", 0.1344, 0.699, 0.6957], ["O", 0.2959, 0.1905, 0.6986], ["O", 0.8202, 0.5253, 0.7663], ["Zn", 0.665, 0.5458, 0.7725], ["Si", 0.666, 0.4878, 0.9492], ["O", 0.8752, 0.6834, 0.6182], ["O", 0.0041, 0.5327, 0.6184], ["O", 0.782, 0.1418, 0.7174], ["O", 0.8548, 0.1558, 0.9624], ["O", 0.0073, 0.5523, 0.9638], ["Si", 0.2163, 0.4862, 0.7118], ["O", 0.0328, 0.6029, 0.9067], ["O", 0.5412, 0.7661, 0.9048], ["O", 0.3203, 0.6535, 0.8659], ["Si", 0.0057, 0.9293, 0.9351], ["O", 0.1683, 0.3722, 0.615], ["O", 0.4978, 0.9977, 0.616], ["O", 0.1539, 0.825, 0.6155], ["O", 0.0623, 0.9705, 0.7176], ["Zn", 0.8026, 0.375, 0.6491], ["O", 0.6479, 0.8237, 0.6147], ["O", 0.4407, 0.1528, 0.9114], ["Si", 0.6546, 0.9897, 0.7312], ["O", 0.2776, 0.0209, 0.7511], ["O", 0.0428, 0.2732, 0.919], ["O", 0.3039, 0.2913, 0.9208], ["Si", 0.1593, 0.0767, 0.6358], ["O", 0.353, 0.6792, 0.615], ["O", 0.5184, 0.5025, 0.966], ["O", 0.4975, 0.7188, 0.6622], ["O", 0.1947, 0.3655, 0.9638], ["Zn", 0.5493, 0.9518, 0.9071], ["Si", 0.2914, 0.8312, 0.7995], ["Si", 0.4176, 0.624, 0.8881], ["O", 0.7893, 0.6293, 0.9682], ["O", 0.6687, 0.8333, 0.9659], ["Si", 0.1043, 0.9658, 0.75], ["O", 0.7333, 0.9802, 0.6656], ["O", 0.3555, 0.8613, 0.9191], ["O", 0.0813, 0.7112, 0.6643], ["Si", 0.9285, 0.226, 0.699], ["O", 0.116, 0.4213, 0.8416], ["O", 0.0839, 0.0733, 0.7714], ["Zn", 0.3157, 0.4122, 0.6454], ["O", 0.6339, 0.3384, 0.9666], ["O", 0.3124, 0.4366, 0.6913], ["O", 0.3061, 0.1412, 0.6168], ["O", 0.8951, 0.2763, 0.8061], ["O", 0.3371, 0.1586, 0.9645], ["O", 0.2534, 0.6817, 0.815], ["Si", 0.9898, 0.2635, 0.8311], ["Si", 0.4995, 0.6958, 0.6288], ["O", 0.3046, 0.5215, 0.9135], ["Si", 0.952, 0.6063, 0.9359], ["Si", 0.7223, 0.5801, 0.6881], ["Si", 0.6527, 0.8245, 0.6799], ["O", 0.4219, 0.3838, 0.7388], ["O", 0.8371, 0.1699, 0.6155], ["Si", 0.3239, 0.0447, 0.8226], ["O", 0.1743, 0.2173, 0.6528], ["O", 0.6049, 0.532, 0.9194], ["Si", 0.6274, 0.5149, 0.8851], ["O", 0.7904, 0.4771, 0.929], ["O", 0.0704, 0.1751, 0.8211], ["Zn", 0.5487, 0.6814, 0.9417], ["O", 0.1829, 0.8886, 0.8127], ["O", 0.5629, 0.3509, 0.873], ["O", 0.1216, 0.9779, 0.664], ["O", 0.0159, 0.0134, 0.6155], ["Si", 0.2112, 0.3666, 0.9295], ["O", 0.9598, 0.7636, 0.9319], ["O", 0.5109, 0.0072, 0.7325], ["Si", 0.7823, 0.2064, 0.8783], ["Si", 0.3741, 0.4707, 0.7617], ["Zn", 0.0028, 0.2385, 0.6402], ["Si", 0.3126, 0.1512, 0.9305], ["Si", 0.1237, 0.0802, 0.6908], ["O", 0.702, 0.9721, 0.7624], ["Si", 0.3407, 0.92, 0.7393], ["O", 0.6753, 0.3302, 0.6183], ["O", 0.899, 0.985, 0.922], ["O", 0.5536, 0.4397, 0.6887], ["Zn", 0.7936, 0.1255, 0.7841], ["O", 0.6038, 0.1219, 0.8734], ["O", 0.2118, 0.6032, 0.6914], ["Si", 0.0205, 0.6862, 0.6322], ["O", 0.435, 0.9901, 0.8098], ["O", 0.9996, 0.1274, 0.6912], ["O", 0.6189, 0.8457, 0.7126], ["O", 0.1997, 0.8397, 0.9662], ["Si", 0.4018, 0.359, 0.705], ["O", 0.7659, 0.1244, 0.9094], ["O", 0.3045, 0.5447, 0.7412], ["O", 0.163, 0.0147, 0.9205], ["Si", 0.9057, 0.6409, 0.7414], ["O", 0.4893, 0.5358, 0.6196], ["O", 0.9095, 0.2952, 0.6693], ["Zn", 0.6586, 0.0352, 0.6365]]}, "structure_after_r2scan": {"lattice_angstrom": [[9.228, 5.328, 0.0], [-9.228, 5.328, 0.0], [0.0, 0.0, 47.093]], "sites_fractional": [["Si", 0.9993, 0.5027, 0.5824], ["Si", 0.1667, 0.8333, 0.5817], ["Si", 0.9998, 0.001, 0.5808], ["Si", 0.1662, 0.3402, 0.5804], ["Si", 0.3339, 0.6692, 0.5797], ["Si", 0.3265, 0.1622, 0.5829], ["Si", 0.4993, 0.5027, 0.5814], ["Si", 0.6636, 0.8321, 0.5801], ["Si", 0.502, 0.0015, 0.583], ["Si", 0.6681, 0.3321, 0.5845], ["Si", 0.8393, 0.6675, 0.5832], ["Si", 0.833, 0.1684, 0.5817], ["C", 0.1662, 0.6671, 0.5684], ["C", 0.3329, 0.0004, 0.5696], ["C", 0.1657, 0.1695, 0.5684], ["C", 0.3356, 0.5026, 0.5672], ["C", 0.5, 0.8353, 0.5672], ["C", 0.4973, 0.3322, 0.5714], ["C", 0.6698, 0.6661, 0.5696], ["C", 0.832, 0.9992, 0.5689], ["C", 0.6667, 0.1679, 0.5687], ["C", 0.8324, 0.4999, 0.5691], ["C", 0.0007, 0.8346, 0.5683], ["C", 0.9982, 0.3362, 0.5685], ["Si", 0.1663, 0.6666, 0.5283], ["Si", 0.3333, 1.0, 0.5289], ["Si", 0.1668, 0.1671, 0.5284], ["Si", 0.3339, 0.5003, 0.5278], ["Si", 0.5001, 0.8342, 0.5279], ["Si", 0.4993, 0.3328, 0.5294], ["Si", 0.6676, 0.666, 0.5286], ["Si", 0.8327, 0.9997, 0.5284], ["Si", 0.6668, 0.167, 0.5289], ["Si", 0.833, 0.4995, 0.529], ["Si", 0.9999, 0.8331, 0.5284], ["Si", 0.999, 0.3341, 0.5284], ["C", 0.1667, 0.5, 0.5152], ["C", 0.3333, 0.8333, 0.5152], ["C", 0.1667, 1.0, 0.5152], ["C", 0.3333, 0.3333, 0.5152], ["C", 0.5, 0.6667, 0.5152], ["C", 0.5, 0.1667, 0.5152], ["C", 0.6667, 0.5, 0.5152], ["C", 0.8333, 0.8333, 0.5152], ["C", 0.6667, 1.0, 0.5152], ["C", 0.8333, 0.3333, 0.5152], ["C", 0.0, 0.6667, 0.5152], ["C", 0.0, 0.1667, 0.5152], ["Si", 0.1667, 0.5, 0.475], ["Si", 0.3333, 0.8333, 0.475], ["Si", 0.1667, 1.0, 0.475], ["Si", 0.3333, 0.3333, 0.475], ["Si", 0.5, 0.6667, 0.475], ["Si", 0.5, 0.1667, 0.475], ["Si", 0.6667, 0.5, 0.475], ["Si", 0.8333, 0.8333, 0.475], ["Si", 0.6667, 1.0, 0.475], ["Si", 0.8333, 0.3333, 0.475], ["Si", 0.0, 0.6667, 0.475], ["Si", 0.0, 0.1667, 0.475], ["C", 0.1667, 0.6667, 0.4616], ["C", 0.3333, 0.0, 0.4616], ["C", 0.1667, 0.1667, 0.4616], ["C", 0.3333, 0.5, 0.4616], ["C", 0.5, 0.8333, 0.4616], ["C", 0.5, 0.3333, 0.4616], ["C", 0.6667, 0.6667, 0.4616], ["C", 0.8333, 0.0, 0.4616], ["C", 0.6667, 0.1667, 0.4616], ["C", 0.8333, 0.5, 0.4616], ["C", 0.0, 0.8333, 0.4616], ["C", 0.0, 0.3333, 0.4616], ["Si", 0.1667, 0.6667, 0.4215], ["Si", 0.3333, 0.0, 0.4215], ["Si", 0.1667, 0.1667, 0.4215], ["Si", 0.3333, 0.5, 0.4215], ["Si", 0.5, 0.8333, 0.4215], ["Si", 0.5, 0.3333, 0.4215], ["Si", 0.6667, 0.6667, 0.4215], ["Si", 0.8333, 0.0, 0.4215], ["Si", 0.6667, 0.1667, 0.4215], ["Si", 0.8333, 0.5, 0.4215], ["Si", 0.0, 0.8333, 0.4215], ["Si", 0.0, 0.3333, 0.4215], ["C", 1.0, 0.5, 0.4083], ["C", 0.1667, 0.8333, 0.4083], ["C", 0.0, 0.0, 0.4083], ["C", 0.1667, 0.3333, 0.4083], ["C", 0.3333, 0.6667, 0.4083], ["C", 0.3333, 0.1667, 0.4083], ["C", 0.5, 0.5, 0.4083], ["C", 0.6667, 0.8333, 0.4083], ["C", 0.5, 1.0, 0.4083], ["C", 0.6667, 0.3333, 0.4083], ["C", 0.8333, 0.6667, 0.4083], ["C", 0.8333, 0.1667, 0.4083], ["Si", 1.0, 0.5, 0.3681], ["Si", 0.1667, 0.8333, 0.3681], ["Si", 0.0, 0.0, 0.3681], ["Si", 0.1667, 0.3333, 0.3681], ["Si", 0.3333, 0.6667, 0.3681], ["Si", 0.3333, 0.1667, 0.3681], ["Si", 0.5, 0.5, 0.3681], ["Si", 0.6667, 0.8333, 0.3681], ["Si", 0.5, 1.0, 0.3681], ["Si", 0.6667, 0.3333, 0.3681], ["Si", 0.8333, 0.6667, 0.3681], ["Si", 0.8333, 0.1667, 0.3681], ["C", 0.1667, 0.6667, 0.3547], ["C", 0.3333, 0.0, 0.3547], ["C", 0.1667, 0.1667, 0.3547], ["C", 0.3333, 0.5, 0.3547], ["C", 0.5, 0.8333, 0.3547], ["C", 0.5, 0.3333, 0.3547], ["C", 0.6667, 0.6667, 0.3547], ["C", 0.8333, 0.0, 0.3547], ["C", 0.6667, 0.1667, 0.3547], ["C", 0.8333, 0.5, 0.3547], ["C", 0.0, 0.8333, 0.3547], ["C", 0.0, 0.3333, 0.3547], ["H", 0.1667, 0.6667, 0.3319], ["H", 0.3333, 0.0, 0.3319], ["H", 0.1667, 0.1667, 0.3319], ["H", 0.3333, 0.5, 0.3319], ["H", 0.5, 0.8333, 0.3319], ["H", 0.5, 0.3333, 0.3319], ["H", 0.6667, 0.6667, 0.3319], ["H", 0.8333, 0.0, 0.3319], ["H", 0.6667, 0.1667, 0.3319], ["H", 0.8333, 0.5, 0.3319], ["H", 0.0, 0.8333, 0.3319], ["H", 0.0, 0.3333, 0.3319], ["Si", 0.999, 0.508, 0.9984], ["Si", 0.1701, 0.8329, 0.001], ["Si", 0.0008, 0.9957, 0.0008], ["Si", 0.17, 0.3376, 0.9985], ["Si", 0.3354, 0.67, 0.0009], ["Si", 0.3329, 0.1646, 0.9995], ["Si", 0.5014, 0.4993, 0.0011], ["Si", 0.6659, 0.8318, 0.9998], ["Si", 0.4997, 0.9978, 0.0008], ["Si", 0.66, 0.3302, 0.0005], ["Si", 0.8227, 0.6583, 0.0015], ["Si", 0.8372, 0.163, 0.9978], ["C", 0.1668, 0.6656, 0.0138], ["C", 0.3339, 0.0011, 0.014], ["C", 0.1667, 0.168, 0.0123], ["C", 0.3345, 0.5017, 0.0126], ["C", 0.501, 0.8337, 0.0144], ["C", 0.4956, 0.3305, 0.0143], ["C", 0.6638, 0.6665, 0.0149], ["C", 0.835, 0.999, 0.013], ["C", 0.6693, 0.1656, 0.0114], ["C", 0.8304, 0.4957, 0.0138], ["C", 0.998, 0.8269, 0.0127], ["C", 0.0005, 0.3366, 0.0104], ["Si", 0.1665, 0.6662, 0.0536], ["Si", 0.3335, 0.0004, 0.0537], ["Si", 0.167, 0.1675, 0.0529], ["Si", 0.3337, 0.5005, 0.0532], ["Si", 0.5002, 0.8332, 0.0537], ["Si", 0.4988, 0.3326, 0.0538], ["Si", 0.6659, 0.6667, 0.054], ["Si", 0.8334, 0.9998, 0.0531], ["Si", 0.6676, 0.1664, 0.0528], ["Si", 0.833, 0.4989, 0.0535], ["Si", 0.9994, 0.8316, 0.0533], ["Si", 0.9999, 0.334, 0.0523], ["C", 0.1667, 0.5, 0.0667], ["C", 0.3333, 0.8333, 0.0667], ["C", 0.1667, 1.0, 0.0667], ["C", 0.3333, 0.3333, 0.0667], ["C", 0.5, 0.6667, 0.0667], ["C", 0.5, 0.1667, 0.0667], ["C", 0.6667, 0.5, 0.0667], ["C", 0.8333, 0.8333, 0.0667], ["C", 0.6667, 1.0, 0.0667], ["C", 0.8333, 0.3333, 0.0667], ["C", 0.0, 0.6667, 0.0667], ["C", 0.0, 0.1667, 0.0667], ["Si", 0.1667, 0.5, 0.1069], ["Si", 0.3333, 0.8333, 0.1069], ["Si", 0.1667, 1.0, 0.1069], ["Si", 0.3333, 0.3333, 0.1069], ["Si", 0.5, 0.6667, 0.1069], ["Si", 0.5, 0.1667, 0.1069], ["Si", 0.6667, 0.5, 0.1069], ["Si", 0.8333, 0.8333, 0.1069], ["Si", 0.6667, 1.0, 0.1069], ["Si", 0.8333, 0.3333, 0.1069], ["Si", 0.0, 0.6667, 0.1069], ["Si", 0.0, 0.1667, 0.1069], ["C", 0.1667, 0.6667, 0.1203], ["C", 0.3333, 0.0, 0.1203], ["C", 0.1667, 0.1667, 0.1203], ["C", 0.3333, 0.5, 0.1203], ["C", 0.5, 0.8333, 0.1203], ["C", 0.5, 0.3333, 0.1203], ["C", 0.6667, 0.6667, 0.1203], ["C", 0.8333, 0.0, 0.1203], ["C", 0.6667, 0.1667, 0.1203], ["C", 0.8333, 0.5, 0.1203], ["C", 0.0, 0.8333, 0.1203], ["C", 0.0, 0.3333, 0.1203], ["Si", 0.1667, 0.6667, 0.1604], ["Si", 0.3333, 0.0, 0.1604], ["Si", 0.1667, 0.1667, 0.1604], ["Si", 0.3333, 0.5, 0.1604], ["Si", 0.5, 0.8333, 0.1604], ["Si", 0.5, 0.3333, 0.1604], ["Si", 0.6667, 0.6667, 0.1604], ["Si", 0.8333, 0.0, 0.1604], ["Si", 0.6667, 0.1667, 0.1604], ["Si", 0.8333, 0.5, 0.1604], ["Si", 0.0, 0.8333, 0.1604], ["Si", 0.0, 0.3333, 0.1604], ["C", 1.0, 0.5, 0.1737], ["C", 0.1667, 0.8333, 0.1737], ["C", 0.0, 0.0, 0.1737], ["C", 0.1667, 0.3333, 0.1737], ["C", 0.3333, 0.6667, 0.1737], ["C", 0.3333, 0.1667, 0.1737], ["C", 0.5, 0.5, 0.1737], ["C", 0.6667, 0.8333, 0.1737], ["C", 0.5, 1.0, 0.1737], ["C", 0.6667, 0.3333, 0.1737], ["C", 0.8333, 0.6667, 0.1737], ["C", 0.8333, 0.1667, 0.1737], ["Si", 1.0, 0.5, 0.2139], ["Si", 0.1667, 0.8333, 0.2139], ["Si", 0.0, 0.0, 0.2139], ["Si", 0.1667, 0.3333, 0.2139], ["Si", 0.3333, 0.6667, 0.2139], ["Si", 0.3333, 0.1667, 0.2139], ["Si", 0.5, 0.5, 0.2139], ["Si", 0.6667, 0.8333, 0.2139], ["Si", 0.5, 1.0, 0.2139], ["Si", 0.6667, 0.3333, 0.2139], ["Si", 0.8333, 0.6667, 0.2139], ["Si", 0.8333, 0.1667, 0.2139], ["C", 0.1667, 0.6667, 0.2273], ["C", 0.3333, 0.0, 0.2273], ["C", 0.1667, 0.1667, 0.2273], ["C", 0.3333, 0.5, 0.2273], ["C", 0.5, 0.8333, 0.2273], ["C", 0.5, 0.3333, 0.2273], ["C", 0.6667, 0.6667, 0.2273], ["C", 0.8333, 0.0, 0.2273], ["C", 0.6667, 0.1667, 0.2273], ["C", 0.8333, 0.5, 0.2273], ["C", 0.0, 0.8333, 0.2273], ["C", 0.0, 0.3333, 0.2273], ["H", 0.1667, 0.6667, 0.25], ["H", 0.3333, 0.0, 0.25], ["H", 0.1667, 0.1667, 0.25], ["H", 0.3333, 0.5, 0.25], ["H", 0.5, 0.8333, 0.25], ["H", 0.5, 0.3333, 0.25], ["H", 0.6667, 0.6667, 0.25], ["H", 0.8333, 0.0, 0.25], ["H", 0.6667, 0.1667, 0.25], ["H", 0.8333, 0.5, 0.25], ["H", 0.0, 0.8333, 0.25], ["H", 0.0, 0.3333, 0.25], ["Si", 0.8862, 0.1198, 0.9311], ["Si", 0.1673, 0.5653, 0.8448], ["O", 0.2115, 0.3167, 0.786], ["O", 0.7025, 0.6978, 0.6804], ["O", 0.5026, 0.5444, 0.8721], ["O", 0.9995, 0.3255, 0.723], ["O", 0.0337, 0.5908, 0.8534], ["O", 0.4776, 0.5456, 0.7833], ["O", 0.4823, 0.9786, 0.9662], ["O", 0.3425, 0.0606, 0.8567], ["Si", 0.4724, 0.1605, 0.8783], ["Si", 0.3392, 0.8378, 0.9524], ["O", 0.2848, 0.1357, 0.808], ["O", 0.8326, 0.3569, 0.8793], ["O", 0.9508, 0.7644, 0.7609], ["O", 0.9646, 0.5966, 0.7218], ["O", 0.7867, 0.5748, 0.8756], ["O", 0.3418, 0.6922, 0.9655], ["O", 0.7612, 0.4803, 0.6773], ["Si", 0.9168, 0.5334, 0.8793], ["O", 0.2147, 0.8236, 0.7106], ["Si", 0.1497, 0.1562, 0.7983], ["O", 0.0162, 0.9877, 0.9668], ["O", 0.8581, 0.1452, 0.8588], ["O", 0.7173, 0.5853, 0.7264], ["O", 0.2658, 0.7739, 0.7661], ["Si", 0.0902, 0.6699, 0.698], ["O", 0.2602, 0.1605, 0.7029], ["O", 0.7798, 0.491, 0.7701], ["Zn", 0.6213, 0.5085, 0.7762], ["Si", 0.6603, 0.4797, 0.9491], ["O", 0.8694, 0.6728, 0.6182], ["O", 0.0042, 0.5267, 0.6179], ["O", 0.7376, 0.1111, 0.715], ["O", 0.8505, 0.1497, 0.963], ["O", 0.0049, 0.5472, 0.964], ["Si", 0.1656, 0.4536, 0.718], ["O", 0.0252, 0.592, 0.9066], ["O", 0.531, 0.7478, 0.9051], ["O", 0.3082, 0.6322, 0.8657], ["Si", 0.9998, 0.921, 0.9353], ["O", 0.1721, 0.3673, 0.6142], ["O", 0.5053, 0.9974, 0.6168], ["O", 0.1503, 0.8176, 0.6167], ["O", 0.0176, 0.9366, 0.7199], ["Zn", 0.77, 0.354, 0.6519], ["O", 0.6386, 0.8109, 0.6152], ["O", 0.4324, 0.1426, 0.9117], ["Si", 0.616, 0.9643, 0.731], ["O", 0.2334, 0.9848, 0.7531], ["O", 0.032, 0.2621, 0.9193], ["O", 0.2915, 0.2787, 0.9207], ["Si", 0.1422, 0.0713, 0.6377], ["O", 0.348, 0.6709, 0.6144], ["O", 0.5142, 0.4987, 0.966], ["O", 0.4786, 0.6927, 0.6623], ["O", 0.1884, 0.3581, 0.964], ["Zn", 0.5423, 0.9343, 0.9074], ["Si", 0.2646, 0.7966, 0.8002], ["Si", 0.4072, 0.6063, 0.8882], ["O", 0.7835, 0.6224, 0.968], ["O", 0.6634, 0.829, 0.9658], ["Si", 0.0607, 0.9308, 0.7525], ["O", 0.7183, 0.9505, 0.6669], ["O", 0.3497, 0.851, 0.9192], ["O", 0.0417, 0.6804, 0.6655], ["Si", 0.894, 0.2014, 0.7001], ["O", 0.1011, 0.3917, 0.8433], ["O", 0.0457, 0.0402, 0.7743], ["Zn", 0.3312, 0.3646, 0.6369], ["O", 0.6301, 0.3325, 0.9668], ["O", 0.2543, 0.3976, 0.6991], ["O", 0.2964, 0.1467, 0.6185], ["O", 0.8856, 0.2461, 0.8067], ["O", 0.3328, 0.1545, 0.9647], ["O", 0.2326, 0.6469, 0.8147], ["Si", 0.9737, 0.2336, 0.8331], ["Si", 0.4888, 0.6808, 0.629], ["O", 0.2937, 0.509, 0.9139], ["Si", 0.948, 0.5987, 0.9361], ["Si", 0.6747, 0.5434, 0.6929], ["Si", 0.6271, 0.797, 0.6816], ["O", 0.3868, 0.3581, 0.7428], ["O", 0.8401, 0.1685, 0.6162], ["Si", 0.3007, 0.0097, 0.8239], ["O", 0.1642, 0.2164, 0.654], ["O", 0.5902, 0.5059, 0.9189], ["Si", 0.6136, 0.4931, 0.8847], ["O", 0.7868, 0.4704, 0.9293], ["O", 0.0488, 0.1371, 0.8255], ["Zn", 0.5313, 0.6718, 0.9435], ["O", 0.1584, 0.8521, 0.8152], ["O", 0.5479, 0.3301, 0.8716], ["O", 0.0972, 0.9674, 0.6654], ["O", 0.0085, 0.0052, 0.6157], ["Si", 0.2004, 0.3548, 0.9298], ["O", 0.9557, 0.7557, 0.932], ["O", 0.4707, 0.9788, 0.7333], ["Si", 0.7674, 0.1879, 0.8798], ["Si", 0.3342, 0.4401, 0.766], ["Zn", 0.0111, 0.2675, 0.641], ["Si", 0.3054, 0.1425, 0.9309], ["Si", 0.0902, 0.0524, 0.6945], ["O", 0.6724, 0.9538, 0.7619], ["Si", 0.3006, 0.8898, 0.7403], ["O", 0.6691, 0.3317, 0.6183], ["O", 0.8922, 0.9752, 0.9221], ["O", 0.5005, 0.4179, 0.6905], ["Zn", 0.7776, 0.1022, 0.7839], ["O", 0.5904, 0.1027, 0.8741], ["O", 0.1662, 0.5725, 0.697], ["Si", 0.0143, 0.6756, 0.6319], ["O", 0.4095, 0.9556, 0.8098], ["O", 0.979, 0.1142, 0.6933], ["O", 0.5787, 0.8185, 0.7131], ["O", 0.197, 0.8353, 0.9663], ["Si", 0.3545, 0.3321, 0.7091], ["O", 0.7527, 0.1079, 0.9109], ["O", 0.2523, 0.509, 0.7478], ["O", 0.1573, 0.0043, 0.9208], ["Si", 0.858, 0.6074, 0.745], ["O", 0.49, 0.5273, 0.6183], ["O", 0.886, 0.2766, 0.6701], ["Zn", 0.6663, 0.0201, 0.6364]]}, "definitions": "The barrier for holes is the channel's valence edge less the insulator's, and that for electrons is the insulator's conduction edge less the channel's. By our own rule, the glass's valence edge passes over one filled level for every 20 anions, which in oxides usually puts it 0.2 to 0.7 eV under the highest, and with nitrogen can put it further. Its conduction edge passes over up to as many empty levels that are spread over fewer than ten atoms.", "run_times": ["r²SCAN and HSE06 on the channel's crystal (8 atoms): 8 s on 16 vCPUs (Intel Xeon).", "melt, quench and vibrations of the glass with PET-MAD, 6 runs (112 atoms): 1,899 to 2,480 s each on 4 vCPUs (AMD EPYC).", "r²SCAN relaxation of the glass in the DFT code, 6 runs (112 atoms): 128 to 332 s each on 16 vCPUs (AMD EPYC).", "levels of the glass in the DFT code, once with HSE06 and twice with dielectric-dependent PBE0, 6 runs (112 atoms): 210 to 525 s each on 16 vCPUs (AMD EPYC, Intel Xeon).", "melt and quench of the insulator on the channel with PET-MAD, 10 runs (292 atoms): 626 to 8,616 s each on 16 vCPUs (AMD EPYC, Intel Xeon).", "r²SCAN relaxation of the stack in the DFT code, 10 runs (388 atoms): 151 to 370 s each on 16 vCPUs (AMD EPYC, Intel Xeon)."]}